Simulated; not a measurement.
{"formula": "YScTe2", "space_group": "P-3m1", "property": "Bader charges", "method": {"name": "r²SCAN+rVV10, with Bader's analysis of the density", "program": "our DFT code", "known_error": "In our tests on over 100 crystals, our DFT code's and VASP's mean charges of an element differed by 0.01 e in the median, and by about 0.3 e at most, in perchlorates, where our DFT code's match a calculation with all the electrons."}, "notes": ["A Bader charge is not an oxidation state: in a salt it's usually smaller, and in an alloy it also counts how the atoms share the space.", "Our own script averages the atoms' charges, and gives any maximum of the density on a bond between two like atoms of a non-metal or metalloid to those atoms.", "Electrons between the atoms, as in an electride, count as an atom's unless the density has a maximum there.", "The values leave out spin–orbit coupling."], "values": {"mean_charges_e": {"Y": 1.57, "Sc": 1.47, "Te": -1.52}, "mean_basin_volumes_Å3": {"Y": 17.3, "Sc": 12.7, "Te": 39.6}}, "structure": {"cell": {"a": 4.188, "c": 7.193}, "sites": [["Y", "1a", 0, 0, 0], ["Sc", "1b", 0, 0, 0.5], ["Te", "2d", "1/3", "2/3", 0.2647]], "relaxed_in": "r²SCAN+rVV10", "starting_structure": "a calculated one from the Open Quantum Materials Database"}, "ground_state": {"method": "r²SCAN+rVV10", "program": "our DFT code", "energy_above_hull_meV_per_atom": 13, "magnetic_order": "none"}, "run_times": {"this_property": ["Our DFT code, r²SCAN+rVV10 single point with Bader charges (4 atoms, 2,430 k-points): 22 s on 4 vCPUs (AMD EPYC)."]}}